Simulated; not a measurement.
{"formula": "In4SnGeSe8", "space_group": "R3m", "property": "lattice thermal conductivity", "of": {"temperature_K": 300}, "method": {"name": "harmonic phonons by finite displacements in r²SCAN+rVV10", "program": "Our DFT code for the forces and phonopy 4.13 for the interpolation, with our own scripts for the force constants and sums", "known_error": "In our tests of r²SCAN, 11 of 136 crystals with a measured structure had an imaginary mode, and in 7 crystals whose lowest mode was at 20i to 73i cm⁻¹, VASP's lay within 9 cm⁻¹ of it."}, "notes": ["The electrons are smeared by 0.15 eV, which weakens any anomaly that comes from the Fermi surface.", "In a metal an imaginary mode can depend on the functional: in our test on a compound without moments, one of about 70i cm⁻¹ in r²SCAN was a real 75 in PBEsol.", "The k-points can move a metal's low modes far: in our tests a denser mesh raised one by half in one metal, and made a large imaginary one real in another.", "Wavevectors q are in the reciprocal axes of the conventional cell.", "The values leave out spin–orbit coupling."], "structure": {"cell": {"a": 8.136, "c": 20.122}, "sites": [["In", "3a", 0, 0, 0], ["In", "9b", 0.1637, 0.8363, 0.4553], ["Sn", "3a", 0, 0, 0.6165], ["Ge", "3a", 0, 0, 0.2423], ["Se", "3a", 0, 0, 0.3819], ["Se", "3a", 0, 0, 0.8636], ["Se", "9b", 0.1572, 0.8428, 0.7099], ["Se", "9b", 0.1679, 0.8321, 0.1963]], "relaxed_in": "r²SCAN+rVV10", "starting_structure": "a calculated one from the Alexandria database"}, "values": {"conductivity_W_per_m_K": null}, "ground_state": {"method": "r²SCAN+rVV10", "program": "our DFT code", "energy_above_hull_meV_per_atom": 100, "magnetic_order": "none"}, "notes_on_the_results": {"notes": ["No conductivity was calculated, since the Boltzmann equation needs every phonon to be real.", "There are imaginary modes at 3 of the 4 wavevectors that were calculated. The lowest calculated mode is 33i cm⁻¹ at q = (0, 1/2, 1). It has 61% of its kinetic energy on Se, 25% on In and 11% on Sn. Se moves furthest. So the crystal, as calculated, would distort at 0 K, unless zero-point motion prevents it. Heat can make such a structure stable, which harmonic phonons can't show."]}, "run_times": {"this_property": ["Our DFT code, r²SCAN+rVV10 single point (14 atoms, 128 k-points): 83 s on 4 vCPUs (Intel Xeon).", "Our DFT code, r²SCAN+rVV10 single point, 109 runs: from 24 s (14 atoms, 128 k-points) to 5.5 min (28 atoms, 200 k-points) on 16 vCPUs (Intel Xeon), summing to 2.7 h.", "phonopy, phonon spectrum and thermal properties from given force constants (14 atoms): 2 s on 4 vCPUs (AMD EPYC).", "phonopy, phonon density of states from given force constants (14 atoms): 2 s on 4 vCPUs (AMD EPYC).", "Together these used 44 vCPU-hours."]}}